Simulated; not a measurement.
{"formula": "PuOI", "space_group": "P4/nmm", "property": "pair of antisites", "of": {"defect": "I and O on each other's sites", "charge": 0}, "method": {"name": "r²SCAN+rVV10 supercell, relaxed in a fixed cell", "program": "dft", "known_error": "It wasn't checked against measurement; in our tests larger cells changed it by up to 0.52 eV, and may change it by more where the two atoms aren't neighbours or leave their sites."}, "notes": ["Only the neutral defect was calculated, though in a crystal with a gap a charged one may cost less.", "The values leave out spin–orbit coupling.", "The remaining notes are on the crystal's structure and ground state.", "A partly filled 5f shell has several states in r²SCAN, and a calculation can end in one that is up to 0.1 eV per atom above the lowest, with another gap and another ranking of the magnetic orders.", "r²SCAN puts the filled 5f levels of plutonium too high and the empty ones too low, so the real gap may be much wider than r²SCAN's, as it was by 1.5 to 2 eV in our tests of three dioxides.", "r²SCAN+rVV10 can choose the wrong magnetic order, or give one to a crystal that really has none."], "caution": "The crystal's structure or ground state is in some doubt; see the notes after the results.", "structure": {"origin_choice": 2, "cell": {"a": 4.023, "c": 9.187}, "sites": [["Pu", "2c", 0.25, 0.25, 0.129], ["O", "2a", 0.75, 0.25, 0], ["I", "2c", 0.25, 0.25, 0.6699]], "relaxed_in": "r²SCAN+rVV10", "starting_structure": "a measured one from the Crystallography Open Database"}, "values": {"energy_to_exchange_two_nearby_atoms_eV": null}, "ground_state": {"method": "r²SCAN+rVV10", "program": "dft", "energy_above_hull_meV_per_atom": 0, "magnetic_order": "antiferromagnetic"}, "notes_on_the_results": {"notes": ["Its energy isn't settled. The relaxation of its likeliest form didn't finish, and that may lie lower than the rest. The supercell's run with both atoms back on their own sites didn't finish, so it isn't known how much the crystal itself gains by distorting. In a supercell of 72 atoms that repeats every 10.8 Å, the calculation gave 5.74 eV for the exchange of I–O (3.64 Å). That is after 0.12 eV was taken off, by an estimate, for electrons or holes that crowd the bands. A lone swap's energy in this crystal may be very different, so nothing here counts as a value. A learned potential (PET-OMat) gave DFT its first guess.", "The remaining notes are on the crystal's structure and ground state.", "The ground state's moments on plutonium are the spins alone, without the orbital moments that spin–orbit coupling brings. The real moments on plutonium, and their order, may be quite different, or they may vanish.", "In its magnetic order, a distortion shifts atoms by up to 0.01 Å, which is averaged out in the structure that is given.", "The ground state's band edges weren't searched for again with spin–orbit coupling, so its gap with that may be too wide."]}, "run_times": {"this_property": ["The learned potential PET-OMat, relaxations of a supercell with an antisite pair (72 atoms, 2 defect positions): 61 s on 16 vCPUs (AMD EPYC).", "r²SCAN+rVV10 relaxation in a fixed cell, with its SCF unconverged, 4 runs (72 atoms, 6 k-points, spin-polarised): 15 to 44 min each on 16 vCPUs, summing to 2.0 h.", "r²SCAN+rVV10 relaxation in a fixed cell, unfinished, 3 runs (72 atoms, 6 k-points, spin-polarised): 5.0 h each on 32 vCPUs (Intel Xeon), summing to 15 h.", "r²SCAN+rVV10 relaxation in a fixed cell (72 atoms, 6 k-points, spin-polarised, 8 steps): 4.1 h on 32 vCPUs (Intel Xeon).", "r²SCAN+rVV10 single point, with its SCF unconverged, 2 runs (72 atoms, spin-polarised): 36 min (6 k-points) and 5.1 h (24 k-points) on 16 vCPUs (Intel Xeon).", "r²SCAN+rVV10 single point (72 atoms, 6 k-points, spin-polarised): 3.0 h on 32 vCPUs (Intel Xeon).", "r²SCAN+rVV10 single point, 3 runs (spin-polarised): from 3.5 min (24 atoms, 72 k-points) to 3.9 h (72 atoms, 24 k-points) on 16 vCPUs, summing to 4.2 h.", "r²SCAN+rVV10 single point, out of memory (72 atoms, 24 k-points, spin-polarised): 4 s on 32 vCPUs (Intel Xeon).", "Together these used 898 vCPU-hours.", "Its runs, timed or not, include those on the perfect crystal."]}}